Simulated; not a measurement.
{"material": "Zr5Pb3Sn", "space_group": "P6_3/mcm (193)", "method": "Plane-wave PAW DFT in our DFT code, on a perfect, fully ordered crystal, which may really be disordered, or stable only at another pressure or temperature. The main method, r²SCAN, relaxed it at 0 K within its space group, and searched its primitive cell for a lower electronic or magnetic state. Its Fermi surface is in r²SCAN, PBEsol, LAK (the meta-GGA of Lebeda, Aschebrock and Kümmel), HSE06 and r²SCAN with spin–orbit coupling, all from that structure and any moments, with no further search. Spin–orbit coupling is left out unless it's named. The interpolated bands were cut into sheets at a row of energies, for a thermal mean at 295 K, and Chambers's formula was summed over the electrons' semiclassical orbits on them, without magnetic breakdown. Except in any section on phonons, the scattering isn't calculated. Every state is assumed to have either the same mean free path λ or the same relaxation time, whose size then cancels from the weak-field Hall coefficient. In r²SCAN, PBEsol, LAK, HSE06 and r²SCAN with spin–orbit coupling the sheets are the program's coarser ones, since the run with the usual ones failed. The Hall tensors for assumed scattering in r²SCAN, PBEsol, LAK, HSE06 and r²SCAN with spin–orbit coupling, at 295 K, and any bands' parts of them, come instead from further runs, in which our own code summed the weak-field limit of Chambers's formula over the sheets' triangles, with no orbits. Those sheets were cut at the usual accuracy.", "definitions": "The Hall tensor R is that of E = (R B) × J, and is negative for electrons. Its mean is a third of its trace. The Hall density is 1/|eR|, from that mean, and counts the carriers only for a single round pocket. ρλ is the resistivity times an equal path, and its mean is that of the mean conductivity. The Hall mobility is the size of the mean R over the mean resistivity, so in an anisotropic metal it mixes directions. It's left out where the anisotropy is extreme, or puts it above the mobility for every choice of axes. The ballistic conductance is per area of the named plane. x lies along a, y in the plane of a and b, and z at right angles to both.", "tests": "Our tests, as shares of a Hall tensor's largest component (or of 0.5e-10 m³/C, if that is more), for assumed scattering: in the main method, finer meshes and sheets moved about 4,000 metals' tensors at 0 K by a median 0.3%, about one in 100 by over 10%, and the worst by 56%. Our own sum over the triangles stands in for the orbits where the usual sheets failed, where ρλ differs over tenfold between directions, or where the tensors at 0 and 295 K lie very far apart. In PBEsol, VASP with BoltzTraP2 repeated 131 cells of up to 8 atoms within a median 2.5% for equal paths and 5% for equal times, though a tenth were over about 20% off, and the worst 73%. The finer settings moved the mean transverse magnetoresistance at 100 T nm by a median 0.3% of itself and up to 20%, where it's over 0.001%. HSE06's k-mesh is twice as coarse as the others', and neither it nor the phonons' meshes were tested.", "lab_check": "Our Hall coefficients missed their lab check, which was fixed beforehand for equal paths. In 15 nonmagnetic compounds at room temperature, two of them silicides and none an aluminide, the main method's differed from the measured ones by a median 59%, with one sign wrong, and 5 of 14 elements' signs were wrong too. For equal times the compounds' differed by 57%, with no sign wrong. With the phonons' own scattering they differed by 39%, with no sign wrong, in the 14 that gave a value. Most of the measurements are of films or were read off figures, and three doubtful ones were left out. Other studies of three of our worst misses, which we looked for only afterwards, differ from those used by up to tenfold and lie nearer to ours, so these figures may overstate our errors up to twofold.", "series": ["Crystals in P6_3/mcm with 6 Pb, 4+6 Zr and 2 X in the primitive cell: Hall coefficients"], "doubts": ["Some of these results are doubtful; see the notes after them."], "with_the_phonons'_scattering": "Its phonons weren't calculated, so its stability is unchecked too.", "Hall_coefficient_at_295_K_for_assumed_scattering_1e-10_m3_C": {"r²SCAN": {"equal_mean_free_paths": {"field along a": -0.668, "field along c": 7.42, "mean": 2.03}, "equal_relaxation_times": {"field along a": -2.55, "field along c": 7.5, "mean": 0.798}}, "PBEsol": {"equal_mean_free_paths": {"field along a": -0.151, "field along c": 9.56, "mean": 3.09}, "equal_relaxation_times": {"field along a": -2.84, "field along c": 10.2, "mean": 1.5}}, "LAK": {"equal_mean_free_paths": {"field along a": -0.601, "field along c": 7.0, "mean": 1.93}, "equal_relaxation_times": {"field along a": -2.16, "field along c": 6.62, "mean": 0.769}}, "HSE06": {"equal_mean_free_paths": {"field along a": -0.926, "field along c": 5.73, "mean": 1.29}, "equal_relaxation_times": {"field along a": -2.19, "field along c": 5.35, "mean": 0.326}}, "r²SCAN with spin–orbit coupling": {"equal_mean_free_paths": {"field along a": 0.475, "field along c": 8.03, "mean": 2.99}, "equal_relaxation_times": {"field along a": -1.12, "field along c": 12.1, "mean": 3.27}}}, "its_mean_for_equal_paths": {"sign": "All 5 methods with a value have it positive, though they share that assumption.", "range_across_methods_1e-10_m3_C": 1.8, "as_percent_of_their_mean_size": 79.0}, "from_that_mean": {"r²SCAN": {"sign": "as of holes", "Hall_density_1e22_per_cm3": 3.08, "Hall_density_per_atom": 0.71, "Hall_mobility_for_each_nm_of_path_cm2_V_s": 0.858}, "PBEsol": {"sign": "as of holes", "Hall_density_1e22_per_cm3": 2.02, "Hall_density_per_atom": 0.467, "Hall_mobility_for_each_nm_of_path_cm2_V_s": 1.3}, "LAK": {"sign": "as of holes", "Hall_density_1e22_per_cm3": 3.23, "Hall_density_per_atom": 0.744, "Hall_mobility_for_each_nm_of_path_cm2_V_s": 0.829}, "HSE06": {"sign": "as of holes", "Hall_density_1e22_per_cm3": 4.83, "Hall_density_per_atom": 1.11, "Hall_mobility_for_each_nm_of_path_cm2_V_s": 0.548}, "r²SCAN with spin–orbit coupling": {"sign": "as of holes", "Hall_density_1e22_per_cm3": 2.08, "Hall_density_per_atom": 0.481, "Hall_mobility_for_each_nm_of_path_cm2_V_s": 1.19}}, "by_band_in_r²SCAN_for_equal_paths": {"about": "The bands near the Fermi level, upwards in energy, but for those with next to no part. Two that a screw axis sticks together on a face of the zone count as one.", "bands": [{"percent_of_the_conductivity": 0.1, "part_of_the_mean_Hall_coefficient_1e-10_m3_C": 0.086}, {"percent_of_the_conductivity": 64.0, "part_of_the_mean_Hall_coefficient_1e-10_m3_C": 6.16}, {"percent_of_the_conductivity": 35.9, "part_of_the_mean_Hall_coefficient_1e-10_m3_C": -4.22}]}, "magnetoresistance": {"about": "The rise of the resistivity in a field, in % and to no finer than 0.001, for equal paths. It depends only on the field times the path. A mean is over fields and currents along x, y and z. These values have no lab check.", "transverse_mean": {"r²SCAN": {"100 T nm": 4.7, "1000 T nm": 88.0}, "PBEsol": {"100 T nm": 5.2, "1000 T nm": 91.0}, "LAK": {"100 T nm": 4.5, "1000 T nm": 86.0}, "HSE06": {"100 T nm": 4.4, "1000 T nm": 84.0}, "r²SCAN with spin–orbit coupling": {"100 T nm": 4.0, "1000 T nm": 84.0}}, "longitudinal_mean": {"r²SCAN": {"100 T nm": 2.0, "1000 T nm": 25.0}, "PBEsol": {"100 T nm": 2.3, "1000 T nm": 27.0}, "LAK": {"100 T nm": 1.8, "1000 T nm": 23.0}, "HSE06": {"100 T nm": 1.8, "1000 T nm": 24.0}, "r²SCAN with spin–orbit coupling": {"100 T nm": 1.5, "1000 T nm": 23.0}}, "in_r²SCAN_at_100_T_nm": {"field along x": {"current along x": 2.5, "current along y": 4.7, "current along z": 6.4}, "field along y": {"current along x": 4.7, "current along y": 2.6, "current along z": 6.5}, "field along z": {"current along x": 3.1, "current along y": 3.1, "current along z": 1.0}}}, "Fermi_surface": {"r²SCAN": {"rho_lambda_1e-16_ohm_m2": {"along a": 33.7, "along c": 14.8, "mean": 23.6}, "mean_speed_1e5_m_s": 3.96, "ballistic_conductance_1e15_S_m2": {"(0001)": 0.414, "(10-10)": 0.244, "(11-20)": 0.246, "(10-11)": 0.372}}, "PBEsol": {"rho_lambda_1e-16_ohm_m2": {"along a": 35.6, "along c": 14.3, "mean": 23.8}, "mean_speed_1e5_m_s": 3.65, "ballistic_conductance_1e15_S_m2": {"(0001)": 0.423, "(10-10)": 0.232, "(11-20)": 0.234, "(10-11)": 0.377}}, "LAK": {"rho_lambda_1e-16_ohm_m2": {"along a": 32.5, "along c": 14.9, "mean": 23.3}, "mean_speed_1e5_m_s": 4.03, "ballistic_conductance_1e15_S_m2": {"(0001)": 0.415, "(10-10)": 0.253, "(11-20)": 0.254, "(10-11)": 0.375}}, "HSE06": {"rho_lambda_1e-16_ohm_m2": {"along a": 32.4, "along c": 15.2, "mean": 23.6}, "mean_speed_1e5_m_s": 4.58, "ballistic_conductance_1e15_S_m2": {"(0001)": 0.408, "(10-10)": 0.252, "(11-20)": 0.254, "(10-11)": 0.369}}, "r²SCAN with spin–orbit coupling": {"rho_lambda_1e-16_ohm_m2": {"along a": 34.3, "along c": 16.5, "mean": 25.2}, "mean_speed_1e5_m_s": 3.55, "ballistic_conductance_1e15_S_m2": {"(0001)": 0.379, "(10-10)": 0.238, "(11-20)": 0.239, "(10-11)": 0.343}}}, "at_0_K": {"Hall_coefficient_1e-10_m3_C": {"r²SCAN": {"equal_mean_free_paths": {"field along a": -2.95, "field along c": 10.5, "mean": 1.54}, "equal_relaxation_times": {"field along a": -2.78, "field along c": 9.4, "mean": 1.28}}}, "largest_change_of_a_component_with_finer_meshes_and_sheets_in_r²SCAN": {"equal_mean_free_paths": {"1e-10_m3_C": 0.11, "percent_of_the_largest_component": 1.0}, "equal_relaxation_times": {"1e-10_m3_C": 0.16, "percent_of_the_largest_component": 1.7}}}, "copper_calculated_likewise": {"Hall_coefficient_at_295_K_1e-10_m3_C": {"with_the_phonons'_scattering": {"r²SCAN": -0.399, "PBEsol": -0.389, "RPBE": -0.477}, "equal_mean_free_paths": {"r²SCAN": -0.357, "PBEsol": -0.358, "LAK": -0.35, "HSE06": -0.375}, "equal_relaxation_times": {"r²SCAN": -0.452, "PBEsol": -0.453, "LAK": -0.444, "HSE06": -0.472}}, "transverse_magnetoresistance_at_100_T_nm_percent": {"r²SCAN": 0.027, "PBEsol": 0.027, "LAK": 0.027, "HSE06": 0.028}}, "structure_in_r²SCAN": {"conventional_cell": {"lengths_A": [8.9277, 8.9277, 6.0152], "angles_deg": [90.0, 90.0, 120.0]}, "primitive_vectors_A": [[8.9277, 0.0, 0.0], [-4.4639, 7.7316, 0.0], [0.0, 0.0, 6.0152]], "fractional_sites": [["Zr", 0.3333, 0.6667, 0.0], ["Zr", 0.6667, 0.3333, 0.5], ["Zr", 0.6667, 0.3333, 0.0], ["Zr", 0.3333, 0.6667, 0.5], ["Zr", 0.2777, 0.0, 0.25], ["Zr", 0.0, 0.2777, 0.25], ["Zr", 0.7223, 0.7223, 0.25], ["Zr", 0.7223, 0.0, 0.75], ["Zr", 0.0, 0.7223, 0.75], ["Zr", 0.2777, 0.2777, 0.75], ["Pb", 0.6134, 0.0, 0.25], ["Pb", 0.0, 0.6134, 0.25], ["Pb", 0.3866, 0.3866, 0.25], ["Pb", 0.3866, 0.0, 0.75], ["Pb", 0.0, 0.3866, 0.75], ["Pb", 0.6134, 0.6134, 0.75], ["Sn", 0.0, 0.0, 0.0], ["Sn", 0.0, 0.0, 0.5]]}, "notes_on_the_results": {"doubts": ["In HSE06 the program warned of a possible lower state, with a gap or unpaired spins, though true metals can get that warning too. None was searched for.", "In r²SCAN its bands' parts of the mean Hall coefficient for equal paths nearly cancel, so unequal scattering could change even its sign.", "In r²SCAN its ρλ differs 2.3-fold between directions, so a polycrystal's Hall coefficient can lie far from this mean."]}, "run_times": ["relaxation of the crystal in our DFT code, with no result as it ran out of memory: 163 s on 32 vCPUs (AMD EPYC).", "r²SCAN relaxation of the crystal, with a search for lower electronic states, in our DFT code (18 atoms): 486 s on 60 vCPUs (Intel Xeon).", "r²SCAN Fermi sheets at 295 K, with their orbits in a magnetic field, in our DFT code, in which at least one calculation stopped for want of memory: 85 s on 16 vCPUs (Intel Xeon).", "r²SCAN Fermi sheets at 295 K, with their orbits in a magnetic field, in our DFT code (18 atoms): 117 s on 16 vCPUs (AMD EPYC).", "r²SCAN Fermi sheets at 0 K, with their orbits in a magnetic field, in our DFT code, 2 runs (18 atoms): 42 to 71 s each on 16 vCPUs (AMD EPYC).", "PBEsol Fermi sheets at 295 K, with their orbits in a magnetic field, in our DFT code, in which at least one calculation stopped for want of memory: 85 s on 16 vCPUs (Intel Xeon).", "PBEsol Fermi sheets at 295 K, with their orbits in a magnetic field, in our DFT code (18 atoms): 117 s on 16 vCPUs (AMD EPYC).", "LAK Fermi sheets at 295 K, with their orbits in a magnetic field, in our DFT code, in which at least one calculation stopped for want of memory: 147 s on 16 vCPUs (Intel Xeon).", "LAK Fermi sheets at 295 K, with their orbits in a magnetic field, in our DFT code (18 atoms): 149 s on 16 vCPUs (Intel Xeon).", "HSE06 Fermi sheets at 295 K, with their orbits in a magnetic field, in our DFT code, in which at least one calculation stopped for want of memory: 148 s on 16 vCPUs (AMD EPYC).", "HSE06 Fermi sheets at 295 K, with their orbits in a magnetic field, in our DFT code (18 atoms): 138 s on 16 vCPUs (Intel Xeon).", "r²SCAN with spin–orbit coupling Fermi sheets at 295 K, with their orbits in a magnetic field, in our DFT code, in which at least one calculation stopped for want of memory: 460 s on 16 vCPUs (Intel Xeon).", "r²SCAN with spin–orbit coupling Fermi sheets at 295 K, with their orbits in a magnetic field, in our DFT code (18 atoms): 350 s on 16 vCPUs (Intel Xeon).", "r²SCAN Fermi sheets at 295 K, for the sum over their triangles, in our DFT code (18 atoms): 631 s on 16 vCPUs (AMD EPYC).", "PBEsol Fermi sheets at 295 K, for the sum over their triangles, in our DFT code, 2 runs (18 atoms): 205 to 506 s each on 16 vCPUs (AMD EPYC, Intel Xeon).", "LAK Fermi sheets at 295 K, for the sum over their triangles, in our DFT code, 2 runs (18 atoms): 133 to 596 s each on 16 vCPUs (AMD EPYC).", "HSE06 Fermi sheets at 295 K, for the sum over their triangles, in our DFT code, 2 runs (18 atoms): 155 to 1,366 s each on 16 vCPUs (Intel Xeon).", "r²SCAN with spin–orbit coupling Fermi sheets at 295 K, for the sum over their triangles, in our DFT code, in which at least one calculation stopped for want of memory, 2 runs: 409 to 434 s each on 16 vCPUs (Intel Xeon).", "r²SCAN with spin–orbit coupling Fermi sheets at 295 K, for the sum over their triangles, in our DFT code, 2 runs (18 atoms): 198 to 705 s each on 32 vCPUs (AMD EPYC, Intel Xeon)."]}